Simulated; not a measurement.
{"formula": "ZrGe", "space_group": "Pnma", "property": "Raman spectrum", "method": {"name": "harmonic modes at Γ, from force constants by perturbation theory in r²SCAN", "program": "The DFT code, with our own scripts for the modes and their symmetries", "known_error": "In our tests on 8 metals, half of 23 measured Raman lines were met within 2.1%, but three were 13 to 15% off."}, "notes": ["The lines' areas aren't calculated.", "The k-points can move a metal's low modes far: in our tests a denser mesh raised one by half in one metal, and made a large imaginary one real in another."], "caution": "Some of these results are doubtful; see the notes after them.", "values": {"lines_allowed_by_symmetry": 12, "strongest_line_cm-1": null, "strongest_line_percent_of_area": null, "strongest_line_efficiency_1e-9_per_cm_per_sr": null, "total_efficiency_1e-9_per_cm_per_sr": null, "lines": [{"frequency_cm-1": 104, "symmetry": "Ag", "kinetic_energy_and_motion": "Zr 51%, Ge 49%"}, {"frequency_cm-1": 140, "symmetry": "Ag", "kinetic_energy_and_motion": "Zr 60%, Ge 40%"}, {"frequency_cm-1": 164, "symmetry": "B3g", "kinetic_energy_and_motion": "Zr 100%"}, {"frequency_cm-1": 180, "symmetry": "B2g", "kinetic_energy_and_motion": "Zr 83%, Ge 17%"}, {"frequency_cm-1": 199, "symmetry": "B2g", "kinetic_energy_and_motion": "Ge 85%"}, {"frequency_cm-1": 211, "symmetry": "B3g", "kinetic_energy_and_motion": "Ge 100%"}, {"frequency_cm-1": 226, "symmetry": "Ag", "kinetic_energy_and_motion": "Zr 60%, Ge 40%; stretches Zr–Ge"}, {"frequency_cm-1": 236, "symmetry": "Ag", "kinetic_energy_and_motion": "Ge 71%, Zr 29%; stretches Zr–Ge"}, {"frequency_cm-1": 248, "symmetry": "B2g", "kinetic_energy_and_motion": "Ge 53%, Zr 47%; stretches Zr–Ge"}, {"frequency_cm-1": 255, "symmetry": "B1g", "kinetic_energy_and_motion": "Ge 60%, Zr 40%; stretches Zr–Ge"}], "other_lines_cm-1": [105, 131], "optical_modes_by_where_symmetry_allows_them": {"Raman": "4Ag + 2B1g + 4B2g + 2B3g", "infrared": "3B1u + B2u + 3B3u", "neither Raman nor infrared": "2Au"}}, "structure": {"cell": {"a": 7.102, "b": 3.916, "c": 5.408}, "sites": [["Zr", "4c", 0.1773, 0.25, 0.1314], ["Ge", "4c", 0.0476, 0.25, 0.6532]], "relaxed_in": "r²SCAN", "starting_structure": "a calculated one from the Materials Project"}, "ground_state": {"method": "r²SCAN", "program": "dft", "energy_above_hull_meV_per_atom": 0, "magnetic_order": "none"}, "notes_on_the_results": {"notes": ["Of the 12 lines, 10 are described in full.", "In r²SCAN the crystal has no gap, so any laser would be in resonance.", "A separate calculation of its harmonic spectrum, by frozen waves, found no imaginary mode at its own wavevectors."]}, "run_times": {"this_property": ["r²SCAN DFPT Γ-point phonons with their ground state (8 atoms, 600 k-points): 3.6 min on 16 vCPUs (AMD EPYC)."]}}